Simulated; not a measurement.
{"formula": "CdRhIO6", "space_group": "P-31c", "property": "band gap", "method": {"name": "HSE06, without phonons or spin–orbit coupling, but for the values that name the coupling", "program": "dft", "known_error": "In our tests on 13 compounds of Ru, Rh or Os without moments, to which it gave under 2.3 eV, HSE06's gap was always wider than the measured one, by 0.35 eV on average."}, "notes": ["HSE06's band edges were sought on its k-mesh, at points where the ground state's bands lie at or near their edges, and where its own levels pointed to a narrower gap. So a place that symmetry doesn't fix is usually taken from those bands, and is only rough.", "The change that spin–orbit coupling makes to the gap is from HSE06 made self-consistent with it.", "Coordinates of k are in the reciprocal axes of the conventional cell."], "values": {"band_gap_eV": 2.35, "gap_type": "indirect", "valence_top_at": "near k = (0.46, −0.23, 0.49)", "conduction_bottom_at": "Γ", "least_direct_gap_eV": 2.61, "least_direct_gap_at": "Γ", "band_gap_with_spin_orbit_eV": 2.35, "least_direct_gap_with_spin_orbit_eV": 2.58}, "structure": {"cell": {"a": 5.179, "c": 9.608}, "sites": [["Cd", "2b", 0, 0, 0], ["Rh", "2c", "1/3", "2/3", 0.25], ["I", "2d", "2/3", "1/3", 0.25], ["O", "12i", 0.015, 0.3704, 0.6396]], "relaxed_in": "r²SCAN", "starting_structure": "a calculated one from the Alexandria database"}, "ground_state": {"method": "r²SCAN", "program": "dft", "energy_above_hull_meV_per_atom": 6, "band_gap_eV": 1.17, "band_gap_with_spin_orbit_eV": 1.16, "magnetic_order": "none"}, "run_times": {"this_property": ["HSE06 single point with band energies, 2 runs (18 atoms): 26 s (32 k-points, bands at 1 k-point) and 71 s (75 k-points, bands at 5 k-points) on 16 vCPUs (Intel Xeon).", "HSE06+SOC single point with band energies (18 atoms, 32 k-points, bands at 1 k-point): 2.4 min on 32 vCPUs (Intel Xeon).", "Together these used 1.7 vCPU-hours."]}}